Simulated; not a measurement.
{"formula": "RhPd2Pt5", "space_group": "Fmmm", "property": "Bader charges", "method": {"name": "r²SCAN, with Bader's analysis of the density", "program": "our DFT code", "known_error": "In our tests on over 100 crystals, our DFT code's and VASP's mean charges of an element differed by 0.01 e in the median, and by about 0.3 e at most, in perchlorates, where our DFT code's match a calculation with all the electrons."}, "notes": ["Sites are numbered by element in the order of the structure's list, and are given only where an element's atoms differ by 0.05 e or more.", "A Bader charge is not an oxidation state: in a salt it's usually smaller, and in an alloy it also counts how the atoms share the space.", "Our own script averages the atoms' charges, and gives any maximum of the density on a bond between two like atoms of a non-metal or metalloid to those atoms.", "Electrons between the atoms, as in an electride, count as an atom's unless the density has a maximum there.", "The values leave out spin–orbit coupling.", "The remaining notes are on the crystal's structure and ground state.", "The magnetic orders were compared without spin–orbit coupling, which is strong on Rh, and can change which is lowest.", "r²SCAN can give a metal moments that are too large, or that the real one lacks, and can choose the wrong order."], "structure": {"cell": {"a": 5.536, "b": 7.864, "c": 11.076}, "sites": [["Rh", "4a", 0, 0, 0], ["Pd", "8i", 0, 0, 0.2491], ["Pt", "4b", 0, 0, 0.5], ["Pt", "16j", 0.25, 0.25, 0.124]], "relaxed_in": "r²SCAN", "starting_structure": "a calculated one from the Alexandria database"}, "values": {"mean_charges_e": {"Rh": 0.31, "Pd": 0.12, "Pt": -0.11}, "charges_of_unlike_sites_e": {"Pt1": -0.06, "Pt2": -0.12}, "mean_basin_volumes_Å3": {"Rh": 13.6, "Pd": 13.8, "Pt": 15.9}}, "ground_state": {"method": "r²SCAN", "program": "our DFT code", "energy_above_hull_meV_per_atom": 6, "magnetic_order": "ferromagnetic"}, "run_times": {"this_property": ["Our DFT code, r²SCAN single point with Bader charges (8 atoms, 800 k-points, spin-polarised): 32 s on 16 vCPUs (Intel Xeon)."]}}